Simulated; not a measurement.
{"formula": "YFeBC", "space_group": "P4/nmm", "property": "Bader charges", "method": {"name": "r²SCAN, with Bader's analysis of the density", "program": "our DFT code", "known_error": "In our tests on over 100 crystals, our DFT code's and VASP's mean charges of an element differed by 0.01 e in the median, and by about 0.3 e at most, in perchlorates, where our DFT code's match a calculation with all the electrons."}, "notes": ["A Bader charge is not an oxidation state: in a salt it's usually smaller, and in an alloy it also counts how the atoms share the space.", "Our own script averages the atoms' charges, and gives any maximum of the density on a bond between two like atoms of a non-metal or metalloid to those atoms.", "Electrons between the atoms, as in an electride, count as an atom's unless the density has a maximum there.", "The remaining notes are on the crystal's structure and ground state.", "r²SCAN puts the magnetic metals Cr, Fe and Co too low in energy beside many of their compounds, so one that has been made can seem unstable, most of all where that element is among its competing phases.", "r²SCAN can give a metal moments that are too large, or that the real one lacks, and can choose the wrong order."], "caution": "The crystal's structure or ground state is in some doubt; see the notes after the results.", "values": {"mean_charges_e": {"Y": 1.87, "Fe": 0.17, "B": 0.25, "C": -2.28}, "mean_basin_volumes_Å3": {"Y": 13.1, "Fe": 12.7, "B": 8.1, "C": 16.2}}, "structure": {"origin_choice": 2, "cell": {"a": 3.532, "c": 8.037}, "sites": [["Y", "2c", 0.25, 0.25, 0.34], ["Fe", "2a", 0.75, 0.25, 0], ["B", "2c", 0.25, 0.25, 0.827], ["C", "2c", 0.25, 0.25, 0.6446]], "relaxed_in": "r²SCAN", "starting_structure": "a calculated one from the Alexandria database"}, "ground_state": {"method": "r²SCAN", "program": "our DFT code", "energy_above_hull_meV_per_atom": 61, "magnetic_order": "ferromagnetic", "kind_of_order_is_decided_in_this_method": false}, "notes_on_the_results": {"notes": ["The remaining notes are on the crystal's structure and ground state.", "The magnetic order is undecided, since the lowest states are too close to rank with confidence."]}, "run_times": {"this_property": ["Our DFT code, r²SCAN single point with Bader charges (8 atoms, 1,024 k-points, spin-polarised): 53 s on 4 vCPUs (AMD EPYC)."]}}